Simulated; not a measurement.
{"series": "Ions by the loss of H from SiH2(OMe)ₙ, in the gas", "what_changes": "the number of OMe ligands, n", "about": "These values are gathered from the members' own records, and the series may have further members that aren't given here. A pair of members is compared in the methods that have both. The methods disagree on it if two put it in opposite orders, each by more than any stated margin, and it's otherwise too close to tell if one is within that margin. Signs are counted likewise. A percentage is null where the mean size is within the margin. Agreement between methods doesn't show that they're right.", "quantities": [{"quantity": "the threshold at 0 K of dissociative attachment, with the electron on what is lost, in eV", "methods_and_checks": ["A threshold is the least energy that an electron has to bring for the parts at rest, with no barrier or resonance calculated, and a negative one means that the step gives out energy. Single points in PySCF, in a triple-zeta basis with diffuse functions (quadruple zeta for CCSD(T)), on ωB97X-D3(BJ) structures, with a shared spin–orbit shift and, unless the value is vertical, zero-point energy. A member may never have been made. Each ion has the lowest form that any start reached. Other isomers weren't searched for, and may lie lower. Thresholds of attachment aren't checked against measurements."], "members": [{"member": "e⁻ + SiH2 → SiH + H⁻", "ωB97M-V": 2.52, "PBE0-D3(BJ)": 2.5, "r²SCAN-D4": 2.43, "B2GP-PLYP-D3(BJ)": 2.63, "CCSD(T)": 2.52}, {"member": "e⁻ + SiH2(OMe) → SiH(OMe) + H⁻", "ωB97M-V": 1.41, "PBE0-D3(BJ)": 1.8, "r²SCAN-D4": 1.87, "B2GP-PLYP-D3(BJ)": 1.8, "CCSD(T)": 1.56}, {"member": "e⁻ + SiH2(OMe)2 → SiH(OMe)2 + H⁻", "ωB97M-V": 3.29, "PBE0-D3(BJ)": 3.23, "r²SCAN-D4": 3.13, "B2GP-PLYP-D3(BJ)": 3.43, "CCSD(T)": 3.34}], "agreement": {"margin": 0.05, "all methods": {"on_each_member's_sign": {"agree": 3, "disagree": 0}, "on_each_pair's_order": {"agree": 3, "disagree": 0}}, "PBE0-D3(BJ) against ωB97M-V": {"on_each_member's_sign": {"agree": 3, "disagree": 0}, "on_each_pair's_order": {"agree": 3, "disagree": 0}, "mean_difference": 0.103, "mean_absolute_difference_as_percent_of_the_mean_size": 6.5, "mean_absolute_difference_in_changes_between_members_as_percent_of_their_mean_size": 23.9}, "r²SCAN-D4 against ωB97M-V": {"on_each_member's_sign": {"agree": 3, "disagree": 0}, "on_each_pair's_order": {"agree": 3, "disagree": 0}, "mean_difference": 0.07, "mean_absolute_difference_as_percent_of_the_mean_size": 9.8, "mean_absolute_difference_in_changes_between_members_as_percent_of_their_mean_size": 33.0}, "B2GP-PLYP-D3(BJ) against ωB97M-V": {"on_each_member's_sign": {"agree": 3, "disagree": 0}, "on_each_pair's_order": {"agree": 3, "disagree": 0}, "mean_difference": 0.213, "mean_absolute_difference_as_percent_of_the_mean_size": 8.9, "mean_absolute_difference_in_changes_between_members_as_percent_of_their_mean_size": 14.9}, "CCSD(T) against ωB97M-V": {"on_each_member's_sign": {"agree": 3, "disagree": 0}, "on_each_pair's_order": {"agree": 3, "disagree": 0}, "mean_difference": 0.0667, "mean_absolute_difference_as_percent_of_the_mean_size": 2.8, "mean_absolute_difference_in_changes_between_members_as_percent_of_their_mean_size": 8.0}}}, {"quantity": "the threshold at 0 K of dissociative ionisation, in eV", "methods_and_checks": ["A threshold is the least energy that an electron has to bring for the parts at rest, with no barrier or resonance calculated, and a negative one means that the step gives out energy. Single points in PySCF, in a triple-zeta basis with diffuse functions (quadruple zeta for CCSD(T)), on ωB97X-D3(BJ) structures, with a shared spin–orbit shift and, unless the value is vertical, zero-point energy. A member may never have been made. Each ion has the lowest form that any start reached. Other isomers weren't searched for, and may lie lower. The check that follows covers only the members that are marked as within it. On 16 measured thresholds of dissociative ionisation (of halomethanes, three hydrides and three carbonyls), ωB97M-V is off by a mean of 0.25 eV (2.1%), which passes the limit of 3% that was set beforehand, as do its trends."], "members": [{"member": "e⁻ + SiH2 → SiH⁺ + H + 2 e⁻", "ωB97M-V": 11.01, "PBE0-D3(BJ)": 11.16, "r²SCAN-D4": 11.31, "B2GP-PLYP-D3(BJ)": 11.01, "CCSD(T)": 11.16}, {"member": "e⁻ + SiH2(OMe) → SiH(OMe)⁺ + H + 2 e⁻", "ωB97M-V": 10.6, "PBE0-D3(BJ)": 10.68, "r²SCAN-D4": 10.72, "B2GP-PLYP-D3(BJ)": 10.59, "CCSD(T)": 10.75}, {"member": "e⁻ + SiH2(OMe)2 → SiH(OMe)2⁺ + H + 2 e⁻", "ωB97M-V": 10.29, "PBE0-D3(BJ)": 10.26, "r²SCAN-D4": 10.31, "B2GP-PLYP-D3(BJ)": 10.2, "CCSD(T)": 10.37}], "agreement": {"margin": 0.05, "all methods": {"on_each_member's_sign": {"agree": 3, "disagree": 0}, "on_each_pair's_order": {"agree": 3, "disagree": 0}}, "PBE0-D3(BJ) against ωB97M-V": {"on_each_member's_sign": {"agree": 3, "disagree": 0}, "on_each_pair's_order": {"agree": 3, "disagree": 0}, "mean_difference": 0.0667, "mean_absolute_difference_as_percent_of_the_mean_size": 0.8, "mean_absolute_difference_in_changes_between_members_as_percent_of_their_mean_size": 25.0}, "r²SCAN-D4 against ωB97M-V": {"on_each_member's_sign": {"agree": 3, "disagree": 0}, "on_each_pair's_order": {"agree": 3, "disagree": 0}, "mean_difference": 0.147, "mean_absolute_difference_as_percent_of_the_mean_size": 1.4, "mean_absolute_difference_in_changes_between_members_as_percent_of_their_mean_size": 38.9}, "B2GP-PLYP-D3(BJ) against ωB97M-V": {"on_each_member's_sign": {"agree": 3, "disagree": 0}, "on_each_pair's_order": {"agree": 3, "disagree": 0}, "mean_difference": -0.0333, "mean_absolute_difference_as_percent_of_the_mean_size": 0.3, "mean_absolute_difference_in_changes_between_members_as_percent_of_their_mean_size": 12.5}, "CCSD(T) against ωB97M-V": {"on_each_member's_sign": {"agree": 3, "disagree": 0}, "on_each_pair's_order": {"agree": 3, "disagree": 0}, "mean_difference": 0.127, "mean_absolute_difference_as_percent_of_the_mean_size": 1.2, "mean_absolute_difference_in_changes_between_members_as_percent_of_their_mean_size": 9.7}}}, {"quantity": "the threshold at 0 K of dissociative attachment, with the electron on what remains, in eV", "methods_and_checks": ["A threshold is the least energy that an electron has to bring for the parts at rest, with no barrier or resonance calculated, and a negative one means that the step gives out energy. Single points in PySCF, in a triple-zeta basis with diffuse functions (quadruple zeta for CCSD(T)), on ωB97X-D3(BJ) structures, with a shared spin–orbit shift and, unless the value is vertical, zero-point energy. A member may never have been made. Each ion has the lowest form that any start reached. Other isomers weren't searched for, and may lie lower. Thresholds of attachment aren't checked against measurements."], "members": [{"member": "e⁻ + SiH2 → SiH⁻ + H", "ωB97M-V": 2.15, "PBE0-D3(BJ)": 1.74, "r²SCAN-D4": 1.65, "B2GP-PLYP-D3(BJ)": 2.0, "CCSD(T)": 2.0}, {"member": "e⁻ + SiH2(OMe) → SiH(OMe)⁻ + H", "ωB97M-V": 1.9, "PBE0-D3(BJ)": 1.87, "r²SCAN-D4": 1.94, "B2GP-PLYP-D3(BJ)": 2.0, "CCSD(T)": 1.93}, {"member": "e⁻ + SiH2(OMe)2 → SiH(OMe)2⁻ + H", "ωB97M-V": 2.68, "PBE0-D3(BJ)": 2.64, "r²SCAN-D4": 2.71, "B2GP-PLYP-D3(BJ)": 2.79, "CCSD(T)": 2.76}], "agreement": {"margin": 0.05, "all methods": {"on_each_member's_sign": {"agree": 3, "disagree": 0}, "on_each_pair's_order": {"agree": 2, "disagree": 1}}, "PBE0-D3(BJ) against ωB97M-V": {"on_each_member's_sign": {"agree": 3, "disagree": 0}, "on_each_pair's_order": {"agree": 2, "disagree": 1}, "mean_difference": -0.16, "mean_absolute_difference_as_percent_of_the_mean_size": 7.1, "mean_absolute_difference_in_changes_between_members_as_percent_of_their_mean_size": 48.7}, "r²SCAN-D4 against ωB97M-V": {"on_each_member's_sign": {"agree": 3, "disagree": 0}, "on_each_pair's_order": {"agree": 2, "disagree": 1}, "mean_difference": -0.143, "mean_absolute_difference_as_percent_of_the_mean_size": 8.5, "mean_absolute_difference_in_changes_between_members_as_percent_of_their_mean_size": 69.2}, "B2GP-PLYP-D3(BJ) against ωB97M-V": {"on_each_member's_sign": {"agree": 3, "disagree": 0}, "on_each_pair's_order": {"agree": 2, "disagree": 0, "too_close_to_tell": 1}, "mean_difference": 0.02, "mean_absolute_difference_as_percent_of_the_mean_size": 5.3, "mean_absolute_difference_in_changes_between_members_as_percent_of_their_mean_size": 33.3}, "CCSD(T) against ωB97M-V": {"on_each_member's_sign": {"agree": 3, "disagree": 0}, "on_each_pair's_order": {"agree": 3, "disagree": 0}, "mean_difference": -0.0133, "mean_absolute_difference_as_percent_of_the_mean_size": 3.9, "mean_absolute_difference_in_changes_between_members_as_percent_of_their_mean_size": 29.5}}}]}